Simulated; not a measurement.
{"material": "amorphous As₅₀Sb₁₀Sn₁₀Te₃₀", "nominal_atomic_percent": {"As": 50.0, "Sb": 10.0, "Sn": 10.0, "Te": 30.0}, "how_its_cells_were_made": "A learned potential (a NEP) cooled 6 melts of about 100 atoms (starting temperature 1200 K) at 0.7 K/ps, under 0.3 GPa, and another, PET-MAD, annealed them. VASP, in r²SCAN+rVV10 without spin, then relaxed each glass's atoms and volume at 0 K. The melts were cooled under a load, which was chosen to bring six trial glasses near their measured densities. So fast a quench leaves more disorder than a real glass has, and the composition may really crystallise or unmix.", "cell": "Number 3 of 6. One cell's values scatter about the glass's.", "atoms_in_the_cell": {"As": 50, "Sb": 10, "Sn": 10, "Te": 30}, "structure": {"method": "A learned potential's quench, last relaxed in r²SCAN+rVV10 by our DFT code.", "cubic_cell_side_angstrom": 14.38, "positions_angstrom": {"As": [[11.51, 1.78, 3.19], [4.23, 3.47, 2.61], [8.66, 0.49, 5.84], [1.72, 0.74, 1.72], [7.87, 5.3, 3.08], [10.13, 7.91, 2.76], [10.88, 9.08, 6.35], [1.69, 7.49, 13.78], [5.23, 2.19, 10.22], [9.84, 2.48, 4.89], [3.61, 13.56, 10.07], [3.83, 4.49, 12.43], [14.22, 12.57, 0.48], [9.56, 6.32, 4.58], [11.86, 9.69, 2.91], [6.85, 1.8, 8.4], [3.07, 6.69, 1.32], [8.7, 5.44, 0.73], [12.93, 8.72, 4.94], [5.2, 4.64, 10.36], [8.35, 9.45, 2.19], [12.84, 9.14, 13.5], [10.7, 2.33, 8.59], [13.48, 8.53, 1.43], [9.64, 6.49, 9.76], [3.42, 11.42, 7.13], [9.44, 13.09, 4.33], [10.99, 6.47, 0.99], [3.64, 13.39, 13.81], [12.2, 8.54, 8.4], [5.82, 4.7, 14.02], [11.38, 6.22, 8.0], [8.3, 4.7, 6.84], [5.23, 1.82, 1.01], [10.78, 1.67, 10.99], [5.14, 10.4, 1.99], [5.18, 14.19, 2.5], [3.15, 1.43, 14.17], [2.9, 9.76, 10.4], [2.1, 11.79, 9.22], [8.16, 2.8, 3.08], [8.55, 3.5, 9.01], [2.51, 2.1, 3.69], [2.43, 4.36, 1.14], [3.36, 6.89, 12.05], [3.11, 13.07, 1.87], [9.14, 2.97, 0.77], [6.27, 8.19, 2.29], [10.77, 7.84, 13.34], [10.09, 0.06, 7.87]], "Sb": [[11.8, 11.58, 13.91], [4.43, 0.7, 4.91], [13.19, 0.43, 11.28], [5.74, 8.23, 5.01], [11.81, 3.34, 0.44], [3.23, 6.09, 7.79], [7.46, 4.66, 11.91], [3.73, 10.19, 4.31], [5.3, 13.19, 7.89], [14.22, 4.16, 6.48]], "Sn": [[7.31, 12.33, 2.47], [13.52, 11.38, 8.5], [12.25, 12.46, 4.41], [5.71, 11.03, 11.58], [1.63, 7.32, 3.73], [1.1, 5.87, 10.49], [8.73, 9.59, 13.87], [8.79, 13.69, 10.3], [5.2, 7.3, 13.98], [1.8, 0.99, 9.17]], "Te": [[3.99, 9.94, 14.14], [5.97, 3.51, 6.53], [7.11, 8.34, 11.88], [13.11, 4.58, 9.18], [6.28, 11.4, 5.08], [7.17, 1.74, 11.97], [2.48, 2.98, 7.26], [0.49, 8.76, 10.43], [10.88, 11.64, 6.97], [4.5, 8.63, 8.58], [11.08, 4.06, 12.11], [10.0, 14.27, 2.07], [7.26, 11.45, 8.99], [0.83, 10.47, 1.79], [0.35, 4.86, 2.77], [13.42, 0.73, 4.59], [11.91, 5.17, 4.33], [0.16, 10.73, 5.7], [10.25, 9.09, 10.16], [14.28, 5.64, 13.15], [12.5, 0.74, 14.13], [2.29, 13.39, 5.66], [0.87, 2.48, 11.36], [7.81, 7.04, 7.97], [11.47, 12.07, 11.11], [0.66, 6.89, 6.74], [4.04, 5.87, 4.92], [13.67, 0.01, 8.26], [1.37, 12.57, 12.71], [7.78, 12.21, 13.29]]}}, "density": {"method": "The volume that VASP's r²SCAN+rVV10 gave after the learned potential's quench.", "known_error": "It was about 4% under the measured density in 32 chalcogenide glasses and films.", "g_per_cm3": 5.57}, "thermal_conductivity": {"method": "Calculated by the harmonic theory of Allen and Feldman, in r²SCAN+rVV10 without spin, by our plane-wave PAW DFT code. That relaxed the cell's atoms again at its volume, to 0.003 eV/Å, and found its force constants by perturbation theory, at 300 eV and Γ. They were interpolated to 4×4×4 wavevectors. The long-ranged forces of the Born charges are left out in this cell, where the filled and empty levels at that k-point, which may be a defect's, lie within 0.5 eV, and the levels there are smeared by 0.05 eV. A mode's diffusivity sums its couplings to the others by the heat flux, and we gave that sum's delta function a Gaussian's standard deviation of 0.35 meV, which is four spacings of the lower half of the modes. The modes have Bose–Einstein statistics, and the structure is frozen at every temperature. Anharmonicity, the long free paths of sound waves, any electrons' heat and a film's interfaces are left out.", "known_error": "It usually reads low, and it failed its check on changes. For about 35 chalcogenide glasses and films at room temperature, it gave a median of about 0.75 of the measured value, and 0.6 to 1.15 for eight in ten. Most bulk selenides read about 0.7, as did Ge₂Sb₂Te₅, the best-measured film, while one laboratory's films and two Te-rich glasses mostly read high. It followed the changes among bulk Ge–Ga–Se glasses, but among like tellurides it did worse than assuming none. Other temperatures are unchecked, and many such glasses soften or crystallise below 600 K.", "at_300_k_w_per_m_k": 0.16, "along_x_y_and_z_at_300_k_w_per_m_k": [0.146, 0.175, 0.158], "by_temperature_w_per_m_k": {"100 K": 0.149, "150 K": 0.155, "200 K": 0.158, "250 K": 0.159, "300 K": 0.16, "400 K": 0.16, "500 K": 0.161, "600 K": 0.161}}, "run_times": ["r²SCAN+rVV10 relaxation, perturbation theory and Allen–Feldman sums in our DFT code (100 atoms): 941 s on 16 vCPUs (AMD EPYC)."]}